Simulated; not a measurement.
{"formula": "TaNiRhZn", "space_group": "F-43m", "property": "plasma frequency and Fermi velocity", "method": {"name": "r²SCAN", "program": "The DFT code and BoltzTraP2 26.3.1", "known_error": "In our tests on 28 metals, its plasma frequencies missed the measured ones by 13% in the median and were mostly too high, most of all in the magnets Fe and FeSn, at 1.7 and 2.6 times the measured."}, "notes": ["BoltzTraP2 interpolated the bands from 512 irreducible k-points. The sums over the Fermi surface are at 300 K, without spin–orbit coupling, averaged over magnetic domains. The plasma frequency is Drude's, unscreened. All electrons are taken to have one mean free path λ, which isn't calculated. Correlations that make electrons heavier are left out.", "These are the figures of the magnetic order that is given, and can change much with that order.", "The remaining notes are on the crystal's structure and ground state.", "r²SCAN can give a metal moments that are too large, or that the real one lacks, and can choose the wrong order."], "caution": "Some of these results are doubtful; see the notes after them.", "values": {"plasma_frequency_eV": 0.93, "rms_fermi_velocity_1e5_m_per_s": 1.64, "resistivity_times_mean_free_path_1e-16_ohm_m2": 109}, "structure": {"cell": {"a": 6.053}, "sites": [["Ta", "4a", 0, 0, 0], ["Ni", "4c", 0.25, 0.25, 0.25], ["Rh", "4d", 0.75, 0.75, 0.75], ["Zn", "4b", 0.5, 0.5, 0.5]], "relaxed_in": "r²SCAN", "starting_structure": "a calculated one from the Open Quantum Materials Database"}, "ground_state": {"method": "r²SCAN", "program": "dft", "energy_above_hull_meV_per_atom": 84, "magnetic_order": "antiferromagnetic"}, "notes_on_the_results": {"notes": ["On their own k-mesh, these sums have 0.17 states per eV and atom at the Fermi level.", "In this method it has few carriers, whose number rests on a slight overlap of the bands, so these figures are only rough."]}, "run_times": {"this_property": ["r²SCAN single point with band energies, 5 runs (8 atoms, 2,048 k-points, spin-polarised): from 13 s (bands at 98 k-points) to 70 s (bands at 320 k-points) on 16 vCPUs, summing to 3.2 min.", "BoltzTraP2, band interpolation and Boltzmann transport, 3 runs (8 atoms, 12 bands): from 4 s (98 irreducible k-points) to 5 s (512 irreducible k-points) on 4 vCPUs (AMD EPYC), summing to 13 s.", "Together these used 52 vCPU-minutes."]}}